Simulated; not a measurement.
{"formula": "CaSc2Pd4Ge4", "space_group": "Immm", "property": "Bader charges", "method": {"name": "r²SCAN, with Bader's analysis of the density", "program": "our DFT code", "known_error": "In our tests on over 100 crystals, our DFT code's and VASP's mean charges of an element differed by 0.01 e in the median, and by about 0.3 e at most, in perchlorates, where our DFT code's match a calculation with all the electrons."}, "notes": ["Sites are numbered by element in the order of the structure's list, and are given only where an element's atoms differ by 0.05 e or more.", "A Bader charge is not an oxidation state: in a salt it's usually smaller, and in an alloy it also counts how the atoms share the space.", "Our own script averages the atoms' charges, and gives any maximum of the density on a bond between two like atoms of a non-metal or metalloid to those atoms.", "Electrons between the atoms, as in an electride, count as an atom's unless the density has a maximum there."], "structure": {"cell": {"a": 4.02, "b": 7.146, "c": 13.491}, "sites": [["Ca", "2a", 0, 0, 0], ["Sc", "4j", 0.5, 0, 0.3771], ["Pd", "8l", 0, 0.2986, 0.3251], ["Ge", "4h", 0, 0.1756, 0.5], ["Ge", "4i", 0, 0, 0.225]], "relaxed_in": "r²SCAN", "starting_structure": "a calculated one, made by putting other elements into a structure from the Materials Project or the Crystallography Open Database and relaxing it with the learned potential PET-OMat"}, "values": {"mean_charges_e": {"Ca": 1.42, "Sc": 1.6, "Pd": -0.7, "Ge": -0.45}, "charges_of_unlike_sites_e": {"Ge1": -0.86, "Ge2": -0.05}, "mean_basin_volumes_Å3": {"Ca": 13.6, "Sc": 11.1, "Pd": 20.0, "Ge": 19.5}}, "ground_state": {"method": "r²SCAN", "program": "our DFT code", "energy_above_hull_meV_per_atom": 0, "magnetic_order": "none"}, "run_times": {"this_property": ["Our DFT code, r²SCAN single point with Bader charges (11 atoms, 480 k-points): 51 s on 4 vCPUs (AMD EPYC)."]}}